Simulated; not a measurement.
{"material": "amorphous Ge₅Se₆₃Te₃₂", "nominal_atomic_percent": {"Ge": 5.0, "Se": 63.0, "Te": 32.0}, "how_its_cells_were_made": "A learned potential (a NEP) cooled 6 melts of about 100 atoms (starting temperature 1200 K) at 0.7 K/ps, under 0.3 GPa, and another, PET-MAD, annealed them. VASP, in r²SCAN+rVV10 without spin, then relaxed each glass's atoms and volume at 0 K. The melts were cooled under a load, which was chosen to bring six trial glasses near their measured densities. So fast a quench leaves more disorder than a real glass has, and the composition may really crystallise or unmix.", "cells": 6, "density": {"method": "The volume that VASP's r²SCAN+rVV10 gave after the learned potential's quench.", "known_error": "It was about 4% under the measured density in 32 chalcogenide glasses and films.", "g_per_cm3": 4.81}, "thermal_conductivity": {"method": "Calculated by the harmonic theory of Allen and Feldman, in r²SCAN+rVV10 without spin, by our plane-wave PAW DFT code. That relaxed each cell's atoms again at its volume, to 0.003 eV/Å, and found its force constants by perturbation theory, at 300 eV and Γ. They were interpolated to 4×4×4 wavevectors, with the long-ranged forces of the Born charges. Those forces are left out in cells 3, 4 and 6, where the filled and empty levels at that k-point, which may be a defect's, lie within 0.5 eV, and the levels there are smeared by 0.05 eV. A mode's diffusivity sums its couplings to the others by the heat flux, and we gave that sum's delta function a Gaussian's standard deviation of 0.3 to 0.31 meV, which is four spacings of the lower half of the modes. The modes have Bose–Einstein statistics, and the structure is frozen at every temperature. Anharmonicity, the long free paths of sound waves, any electrons' heat and a film's interfaces are left out.", "known_error": "It usually reads low, and it failed its check on changes. For about 35 chalcogenide glasses and films at room temperature, it gave a median of about 0.75 of the measured value, and 0.6 to 1.15 for eight in ten. Most bulk selenides read about 0.7, as did Ge₂Sb₂Te₅, the best-measured film, while one laboratory's films and two Te-rich glasses mostly read high. It followed the changes among bulk Ge–Ga–Se glasses, but among like tellurides it did worse than assuming none. Other temperatures are unchecked, and many such glasses soften or crystallise below 600 K.", "numerical_tests": "In tests on about ten chalcogenide cells, another k-point moved the value at 300 K by up to 4%, and the recommended 500 eV by about 1% at most. Leaving out the Born charges' forces lowered it by 2 to 6%. VASP's force constants, with our own sum, gave 7% more in one cell. Twice the atoms moved GeSe₂'s by −1 ± 3%.", "cautions": ["Some of these results are doubtful; see the notes after them."], "at_300_k_w_per_m_k": 0.135, "its_standard_error_over_the_cells": 0.003, "by_cell_at_300_k_w_per_m_k": {"1": 0.145, "2": 0.128, "3": 0.133, "4": 0.128, "5": 0.138, "6": 0.136}, "thermal_diffusivity_at_300_k_mm2_per_s": 0.11, "by_temperature_w_per_m_k": {"100 K": 0.127, "150 K": 0.131, "200 K": 0.133, "250 K": 0.134, "300 K": 0.135, "400 K": 0.135, "500 K": 0.135, "600 K": 0.136}, "notes_on_the_results": {"cautions": ["In cells 1 and 6, some interpolated modes away from Γ are imaginary, and are left out."]}}, "minimum_thermal_conductivity": {"method": "Cahill and Pohl's formula, for comparison, with the speeds of sound from Voigt's averages of VASP's r²SCAN+rVV10 elastic constants. For those a learned potential proposed how the ions follow a strain.", "known_error": "It reads high. For about 35 chalcogenides, the value at 300 K was a median 1.3 times the measured one, and 1.1 to 2.1 for eight in ten. Such cells' Young's moduli average about 14% under the measured ones, so the speeds are probably a little low.", "longitudinal_and_transverse_speeds_km_per_s": [2.01, 1.08], "at_300_k_w_per_m_k": 0.23, "at_high_temperature_w_per_m_k": 0.23}, "thermodynamics": {"method": "Our harmonic sums over the same r²SCAN+rVV10 modes of our DFT code, at constant volume.", "known_error": "They weren't checked against measurements. They leave out anharmonicity, expansion, the glass transition and the configurational entropy.", "heat_capacity_j_per_g_k": {"100 K": 0.203, "150 K": 0.231, "200 K": 0.244, "250 K": 0.251, "300 K": 0.255, "400 K": 0.259, "500 K": 0.261, "600 K": 0.262}, "vibrational_entropy_at_300_k_j_per_k_and_mole_of_atoms": 46.4, "zero_point_energy_mev_per_atom": 21.8}, "vibrations": {"method": "Our sums over the same harmonic r²SCAN+rVV10 modes and Allen–Feldman diffusivities of our DFT code, with the cells pooled. A participation ratio is 1 where all atoms share a mode's energy equally.", "known_error": "They weren't checked against measurements. In four cells of various glasses, VASP's wavenumbers agreed within about 5 cm⁻¹ (root mean square). So small a cell describes the lowest band poorly, and overstates a localised mode's participation ratio.", "columns": ["per cent of the modes", "their mean diffusivity in mm²/s", "per cent of the conductivity at 300 K", "their mean participation ratio at Γ", "per cent of the infrared intensity at Γ, by the Born charges of cells 1, 2 and 5"], "by_wavenumber_per_cm": {"0 to 20": [4.0, 0.401, 15.0, 0.42, 1.0], "20 to 40": [12.1, 0.249, 28.3, 0.48, 3.2], "40 to 60": [13.8, 0.176, 22.8, 0.47, 6.7], "60 to 80": [12.4, 0.131, 15.2, 0.43, 7.9], "80 to 100": [10.9, 0.094, 9.5, 0.37, 8.0], "100 to 120": [9.2, 0.055, 4.7, 0.27, 10.0], "120 to 140": [3.8, 0.028, 1.0, 0.13, 8.0], "140 to 160": [3.0, 0.02, 0.5, 0.07, 13.4], "160 to 180": [4.4, 0.019, 0.8, 0.09, 8.9], "180 to 200": [6.2, 0.017, 0.9, 0.1, 6.6], "200 to 220": [5.4, 0.011, 0.5, 0.07, 3.6], "220 to 240": [4.6, 0.008, 0.3, 0.06, 4.7], "240 to 260": [4.5, 0.005, 0.2, 0.05, 7.1], "260 to 280": [4.0, 0.005, 0.2, 0.05, 6.8], "280 to 300": [1.3, 0.004, 0.0, 0.04, 3.7], "300 to 320": [0.5, 0.0, 0.0, 0.04, 0.5]}}, "dielectric_response": {"method": "Perturbation theory in r²SCAN+rVV10 by our DFT code, on one shifted k-point, with the ions' part from the harmonic modes at Γ. One soft mode can dominate that part in a cell, so these are medians over cells 1, 2 and 5.", "known_error": "These weren't checked against measurements, and defect levels in a quenched cell's gap can inflate them. In 99 chalcogenide cells the electronic constant was a median 6% above that of a method in VASP, and the static one 9%. In cells 1, 2 and 5, the program warned that the k-points may be too few for this response.", "electronic_dielectric_constant": 12.0, "static_dielectric_constant": 19.7, "mean_born_charges_e": {"Ge": 2.63, "Se": -0.74, "Te": 1.09}}, "run_times": ["r²SCAN+rVV10 relaxation, perturbation theory with a field and Allen–Feldman sums in our DFT code, 3 runs (100 atoms): 2,172 to 3,747 s each on 16 vCPUs (AMD EPYC).", "r²SCAN+rVV10 relaxation, perturbation theory and Allen–Feldman sums in our DFT code, 3 runs (100 atoms): 2,773 to 3,272 s each on 16 vCPUs (AMD EPYC)."]}